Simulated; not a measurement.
{"formula": "Cr2FeB2", "space_group": "Cmmm", "property": "magnetic ground state among collinear orders", "method": {"name": "r²SCAN", "program": "dft", "known_error": "On metals of V to Ni other than oxides and halides in our tests, it told rightly whether a magnet has a net moment or is an antiferromagnet in 82 of 96, made strong magnets' net moments 14% too large on average, and gave moments to 13 of 22 that have no magnetic order. Its competing phases and elements may have used any of our builds. Put on one zero, their energies agreed within 0.13 meV per atom in nine of ten, but about one magnetic run in fifty ended in another state."}, "notes": ["The moments are spins alone, and a site's is that within a sphere whose radius is about 0.4 of its atom's shortest bond.", "r²SCAN puts the magnetic metals Cr, Fe and Co too low in energy beside many of their compounds, so one that has been made can seem unstable, most of all where that element is among its competing phases.", "Plain r²SCAN's moments in the antiferromagnetic metals that we tested were about right where the measured ones are large, but 1 to 2 μB too high where those are about 2 μB or less. Plain r²SCAN also gives moments, small or large, to many metals that have no magnetic order."], "caution": "Some of these results are doubtful; see the notes after them.", "structure": {"cell": {"a": 2.887, "b": 10.734, "c": 2.904}, "sites": [["Cr", "4i", 0, 0.1434, 0], ["Fe", "2c", 0.5, 0, 0.5], ["B", "4j", 0, 0.2962, 0.5]], "relaxed_in": "r²SCAN", "starting_structure": "a calculated one from the Open Quantum Materials Database"}, "values": {"magnetic_order": "antiferromagnetic", "kind_of_order_is_decided_in_this_method": true, "net_moment_μB_per_formula_unit": 0.0, "site_moments_μB": {"Fe": [2.66, -2.66]}, "list_of_orders": [{"order": "the ground state's order (spins opposed in all of the Fe–Fe pairs at 2.91 Å and half at 5.51 Å)", "energy_meV_per_magnetic_atom": -31}, {"order": "spins opposed in none of the Fe–Fe pairs at 2.91 Å and all at 5.51 Å", "energy_meV_per_magnetic_atom": -0.3}, {"order": "parallel spins", "energy_meV_per_magnetic_atom": 0}, {"order": "spins opposed in half of the Fe–Fe pairs at 2.91 Å and none at 5.51 Å", "energy_meV_per_magnetic_atom": 72}]}, "ground_state": {"method": "r²SCAN", "program": "dft", "energy_above_hull_meV_per_atom": 62}, "notes_on_the_results": {"notes": ["By their coarse meshes of k-points, the list's energies can be several meV off.", "Another structure of this formula, one built by analogy with a form of Mo₂FeB₂, in space group P4/mbm, lies 36 meV per atom below the crystal.", "Spins are opposed in all of the Fe–Fe pairs at 2.89 Å and in all at 2.90 Å. The spins form alternating (111) layers, 2.0 Å apart.", "This is the lowest state found from 19 collinear starts. The list's distances and energies, per Fe, are from rougher runs with fewer k-points, on the structure relaxed from parallel spins. With the two compared states relaxed and with the full k-points, this state lies 41 meV per Fe below parallel spins. The list leaves out further states, from +77 up."]}}